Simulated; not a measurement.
{"property": "hyperfine couplings of a paramagnetic defect, as ESR and ENDOR would see them", "host": "bulk hexagonal BN", "formula": "BN", "defect": "C on a site of B next to a vacancy of B", "symbol": "C_B–v_B", "charge": 0, "spin_S": "1", "method": "Every coupling is calculated by DFT, and not measured, in the plane-wave PAW program VASP 6.6.1 (a patched build), with the tensors as in Szász, Hornos, Marsman and Gali (Phys. Rev. B 88, 075202). Each is under its method's name: the screened hybrid HSE06; DD-PBE0, an unscreened hybrid with a share of 1/ε∞ = 0.262 of exact exchange (with ε∞ from r²SCAN in our DFT code); the meta-GGA r²SCAN; or the GGA PBEsol. With less exact exchange a trapped carrier tends to spread further. The cell has 168 sites, on the measured lattice (Wyckoff, Crystal Structures, volume 1, 1963), with the Γ point alone, a cutoff of 400 eV and the PAW files B, C and N. The starting structure and the spin came from an earlier search over sites, shapes and spins, in r²SCAN and HSE06 in our DFT code. HSE06 relaxed it at that spin, aiming at forces under 0.05 eV/Å. Each method was then made self-consistent at that one structure and spin, from HSE06's orbitals. The contact term includes VASP's perturbative term for the core's polarisation at B, C and N, which VASP finds with a GGA's potential in every method. No zero-field splitting is given, since this method can't give one for spins on heavier atoms or on separate anions. The calculation is scalar-relativistic, with no spin–orbit coupling, and so has no g shift and no orbital term. It has no vibrations either. Nuclear spins, moments and abundances are from EasySpin's table, after Stone (IAEA INDC(NDS)-0658 and 0650).", "lab_check": "For nuclei other than transition-metal guests' own, the method passed its check against 73 measured couplings of 45 centres: HSE06's median error in a coupling's size was 7%, with 65 within 30%. DD-PBE0's was 7%, r²SCAN's 10% and PBEsol's 19%. HSE06's median error in 16 measured quadrupole couplings' sizes was 8%, and 58 of 71 centres had the point group of their source's model. Signs weren't checked, and many of the measured values were read from abstracts or from others' tables. Another 8 measured centres have no finished calculation.", "known_error": "In tests in HSE06 on a few centres, the largest coupling of the atom with the most spin changed by up to 7% in a cell twice as large (5 centres, in SiC, AlN, Si₃N₄ and HfO₂), by up to 3% with a higher cutoff and finer grids (9 centres), and by under 1% when relaxed further (10). In the first two of those tests, weaker couplings changed by up to 11% and 6%. All of those were at the Γ point. For five more centres in smaller cells of InGaZnO₄, In₂O₃ and ZnO, three of them at a mean-value point, the higher cutoff and finer grids changed none by over 4%. In narrower gaps the spin reaches further, and the errors are larger: for Se⁺ in Si, in PBEsol, 512 sites on a mesh changed the nearest Si's coupling by about 20%, and a weaker one by over a factor of two. Each PAW file was tested on a few small radicals or free ions, against all-electron X2C in PySCF in the same functional, with the coupling's operator by our own code. Each isotope below has VASP's error in a for the worst test with s-like spin, and for the worst with pure p or d spin, whose a comes from polarisation alone, where there was such a test. Those errors are percentages of the all-electron HSE06 value, and a positive one lies on the side away from zero. With p or d spin, much of r²SCAN's and PBEsol's difference from HSE06 in a is this error in the core's treatment, so b and the atoms' spins compare the functionals more fairly. The field gradients weren't tested in that way. Quadrupole couplings of B, Zn, Ga, Ge and In may be somewhat off. Searching 61 defects again, with three times the random moves, found a lower state at 7 of their 183 stable charges (4%).", "definitions": "Couplings are for H = S·A·I, with the state's whole spin S, and include the sign of the isotope's magnetic moment. The isotropic part a is the contact term. The axial part b is half of the dipolar principal value of largest size, so an axial tensor has a + 2b along its axis and a − b across it. At g = 2, 28.0 MHz splits a line by 1 mT. Vzz is the electric field gradient's principal value of largest size, and η is |Vxx − Vyy|/|Vzz|. In the methods other than HSE06, b and Vzz are from the principal values whose axes lie nearest to HSE06's. An atom's spin is the net spin, in electrons, of all the space that is nearer to it than to any other atom, so a vacancy's is shared among its neighbours. The parts by angular momentum are those within its PAW sphere, which misses much of a diffuse orbital and can take in some of a neighbour's. Places are in Å from the defect's middle. They and the axes are in the Cartesian frame of the primitive cell below. A small v is a vacancy.", "notes": ["Its relaxation ended with a force of 0.07 eV/Å."], "structure_in_HSE06": {"in_words": "One C lies on a 3-fold site of B, with 3 N at 1.30 to 1.40 Å. A 3-fold site of B is empty, 2.50 Å from the C.", "atoms_as_element_x_y_z_spin": ["C 0.61 1.09 0.00 -0.01", "N -0.51 0.44 0.00 0.22", "N 1.84 0.42 0.00 0.01", "N 0.65 2.49 0.00 0.01", "N 0.74 -1.85 0.00 0.75", "N -2.00 -1.90 -0.01 0.80"]}, "spin_on_all_atoms_by_element": {"HSE06": {"B": 0.04, "C": -0.01, "N": 1.97}, "DD-PBE0": {"B": 0.03, "C": -0.01, "N": 1.97}, "r²SCAN": {"B": 0.02, "C": -0.01, "N": 1.99}, "PBEsol": {"B": 0.06, "C": 0.0, "N": 1.94}}, "isotopes": {"¹³C": {"I": "1/2", "γ/2π_MHz/T": 10.708, "natural_abundance_percent": 1.07, "tests_on_radicals": {"with s-like spin": {"all_electron_a_in_HSE06_MHz": 288, "VASP's_error_percent": {"HSE06": 1, "r²SCAN": 9, "PBEsol": 5}}, "with pure p spin": {"all_electron_a_in_HSE06_MHz": 83.2, "VASP's_error_percent": {"HSE06": 5, "r²SCAN": 40, "PBEsol": 19}}, "VASP's_error_in_b_in_HSE06_percent": 3}}, "¹⁴N": {"I": "1", "γ/2π_MHz/T": 3.078, "Q_barn": 0.02044, "natural_abundance_percent": 99.632, "tests_on_radicals": {"with s-like spin": {"all_electron_a_in_HSE06_MHz": 127, "VASP's_error_percent": {"HSE06": 2, "r²SCAN": 13, "PBEsol": 5}}, "with pure p spin": {"all_electron_a_in_HSE06_MHz": 26.2, "VASP's_error_percent": {"HSE06": 6, "r²SCAN": 67, "PBEsol": 22}}, "VASP's_error_in_b_in_HSE06_percent": 3}}, "¹¹B": {"I": "3/2", "γ/2π_MHz/T": 13.663, "Q_barn": 0.04059, "natural_abundance_percent": 80.1, "tests_on_radicals": {"with s-like spin": {"all_electron_a_in_HSE06_MHz": 375, "VASP's_error_percent": {"HSE06": 1, "r²SCAN": 2, "PBEsol": 4}}, "with pure p spin": {"all_electron_a_in_HSE06_MHz": -22.0, "VASP's_error_percent": {"HSE06": 99, "r²SCAN": -81, "PBEsol": 5}}, "VASP's_error_in_b_in_HSE06_percent": 2}}}, "about_the_shells": "No symmetry was imposed on the runs. The approximate point group has those of the crystal's operations that keep the nearby atoms within 0.07 Å (0.2 Å in a flexible network, if its bonds match), and the main spins and their couplings within 15%, in HSE06 or on a mesh if one was run. Spins and tensors are averaged over it, since the supercell and its k-point often have less symmetry than the defect. Where they split like nuclei by more than that, the group found is too low. A shell is the nuclei of one element that lie about as far from the defect's middle and whose principal values match within about 5% of the largest, by symmetry or by chance. Its values are their mean, and its place, neighbours and axis are those of one of them. Only the defect's own atoms, those with the most spin and the most strongly coupled are given, and none that lies nearly as close to the defect's image in the next cell. The values are for one frozen structure, whose spin can be gathered on fewer atoms than ESR finds. A real centre that hops or tunnels between like distortions shows their average, and one on another of the host's sites may differ.", "approximate_point_group": "Cs", "shells": [{"nucleus": "¹³C", "count": 1, "role": "the defect's own", "place_Å": "0.61 1.09 0.00", "from_the_nearest_atom_with_the_most_spin_Å": 3.97, "neighbours": "3 N at 1.30 to 1.40 Å", "spin_on_each_atom": {"HSE06": -0.006, "DD-PBE0": -0.006, "r²SCAN": -0.007, "PBEsol": 0.0}, "spin_in_its_sphere_in_HSE06": {"s": -0.001, "p": -0.008}, "isotropic_a_MHz": {"HSE06": -0.86, "DD-PBE0": -0.93, "r²SCAN": -2.31, "PBEsol": 0.94}, "core's_part_of_a_in_HSE06_MHz": 0.93, "axial_b_MHz": {"HSE06": 1.29, "DD-PBE0": 1.28, "r²SCAN": 1.46, "PBEsol": 1.6}, "principal_values_in_HSE06_MHz": [-3.42, 1.73, -0.89]}, {"nucleus": "¹⁴N", "count": 1, "place_Å": "0.74 -1.85 0.00", "from_the_nearest_atom_with_the_most_spin_Å": 2.73, "neighbours": "2 B at 1.39 to 1.41 Å", "spin_on_each_atom": {"HSE06": 0.749, "DD-PBE0": 0.754, "r²SCAN": 0.73, "PBEsol": 0.663}, "spin_in_its_sphere_in_HSE06": {"s": 0.045, "p": 0.519}, "isotropic_a_MHz": {"HSE06": 51.0, "DD-PBE0": 51.3, "r²SCAN": 58.5, "PBEsol": 42.2}, "core's_part_of_a_in_HSE06_MHz": -18.3, "axial_b_MHz": {"HSE06": 18.4, "DD-PBE0": 18.5, "r²SCAN": 18.2, "PBEsol": 16.2}, "principal_values_in_HSE06_MHz": [87.8, 33.6, 31.6], "axis_of_b_in_HSE06": "0.86 -0.51 0.00", "quadrupole_coupling_eQVzz/h_MHz": {"HSE06": 3.48, "DD-PBE0": 3.53, "r²SCAN": 3.24, "PBEsol": 2.59}, "η_in_HSE06": 0.19}, {"nucleus": "¹⁴N", "count": 1, "role": "the one with the most spin in HSE06", "place_Å": "-2.00 -1.90 -0.01", "neighbours": "2 B at 1.40 Å", "spin_on_each_atom": {"HSE06": 0.798, "DD-PBE0": 0.802, "r²SCAN": 0.783, "PBEsol": 0.719}, "spin_in_its_sphere_in_HSE06": {"s": 0.041, "p": 0.548}, "isotropic_a_MHz": {"HSE06": 44.1, "DD-PBE0": 44.3, "r²SCAN": 53.2, "PBEsol": 36.3}, "core's_part_of_a_in_HSE06_MHz": -19.4, "axial_b_MHz": {"HSE06": 19.6, "DD-PBE0": 19.7, "r²SCAN": 19.5, "PBEsol": 17.5}, "principal_values_in_HSE06_MHz": [83.2, 25.5, 23.6], "axis_of_b_in_HSE06": "0.87 0.50 0.00", "quadrupole_coupling_eQVzz/h_MHz": {"HSE06": 4.06, "DD-PBE0": 4.1, "r²SCAN": 3.86, "PBEsol": 3.26}, "η_in_HSE06": 0.21}, {"nucleus": "¹⁴N", "count": 1, "place_Å": "-0.51 0.44 0.00", "from_the_nearest_atom_with_the_most_spin_Å": 2.77, "neighbours": "1 C at 1.30 Å and 1 B at 1.45 Å", "spin_on_each_atom": {"HSE06": 0.217, "DD-PBE0": 0.212, "r²SCAN": 0.243, "PBEsol": 0.3}, "spin_in_its_sphere_in_HSE06": {"s": 0.027, "p": 0.157}, "isotropic_a_MHz": {"HSE06": 37.6, "DD-PBE0": 37.3, "r²SCAN": 41.0, "PBEsol": 41.9}, "core's_part_of_a_in_HSE06_MHz": -5.23, "axial_b_MHz": {"HSE06": 5.53, "DD-PBE0": 5.41, "r²SCAN": 6.16, "PBEsol": 7.26}, "principal_values_in_HSE06_MHz": [48.7, 32.6, 31.6], "axis_of_b_in_HSE06": "-0.11 0.99 0.00", "quadrupole_coupling_eQVzz/h_MHz": {"HSE06": -2.46, "DD-PBE0": -2.52, "r²SCAN": -2.25, "PBEsol": -1.56}, "η_in_HSE06": 0.12}, {"nucleus": "¹¹B", "count": 1, "place_Å": "1.87 -1.05 0.00", "from_the_nearest_atom_with_the_most_spin_Å": 3.95, "neighbours": "3 N at 1.39 to 1.47 Å", "spin_on_each_atom": {"HSE06": -0.002, "DD-PBE0": -0.002, "r²SCAN": -0.005, "PBEsol": 0.004}, "spin_in_its_sphere_in_HSE06": {"s": -0.002, "p": -0.007}, "isotropic_a_MHz": {"HSE06": -6.45, "DD-PBE0": -6.55, "r²SCAN": -9.16, "PBEsol": -4.13}, "core's_part_of_a_in_HSE06_MHz": 0.72, "axial_b_MHz": {"HSE06": 3.33, "DD-PBE0": 3.35, "r²SCAN": 3.24, "PBEsol": 3.03}, "principal_values_in_HSE06_MHz": [-11.1, -8.43, 0.21], "axis_of_b_in_HSE06": "0.76 0.65 0.00", "quadrupole_coupling_eQVzz/h_MHz": {"HSE06": 3.38, "DD-PBE0": 3.4, "r²SCAN": 3.41, "PBEsol": 3.08}, "η_in_HSE06": 0.19}, {"nucleus": "¹¹B", "count": 1, "place_Å": "-1.86 -3.29 0.00", "from_the_nearest_atom_with_the_most_spin_Å": 1.4, "neighbours": "3 N at 1.40 to 1.45 Å", "spin_on_each_atom": {"HSE06": 0.007, "DD-PBE0": 0.006, "r²SCAN": 0.002, "PBEsol": 0.01}, "spin_in_its_sphere_in_HSE06": {"s": -0.001, "p": -0.002}, "isotropic_a_MHz": {"HSE06": -4.37, "DD-PBE0": -4.41, "r²SCAN": -7.36, "PBEsol": -2.92}, "core's_part_of_a_in_HSE06_MHz": 0.32, "axial_b_MHz": {"HSE06": 3.5, "DD-PBE0": 3.52, "r²SCAN": 3.42, "PBEsol": 3.18}, "principal_values_in_HSE06_MHz": [-9.48, -6.27, 2.64], "axis_of_b_in_HSE06": "-0.15 0.99 0.00", "quadrupole_coupling_eQVzz/h_MHz": {"HSE06": 3.5, "DD-PBE0": 3.52, "r²SCAN": 3.54, "PBEsol": 3.23}, "η_in_HSE06": 0.17}, {"nucleus": "¹⁴N", "count": 1, "place_Å": "-4.38 -1.81 0.00", "from_the_nearest_atom_with_the_most_spin_Å": 2.39, "neighbours": "3 B at 1.44 to 1.46 Å", "spin_on_each_atom": {"HSE06": 0.039, "DD-PBE0": 0.039, "r²SCAN": 0.042, "PBEsol": 0.044}, "spin_in_its_sphere_in_HSE06": {"s": 0.005, "p": 0.03}, "isotropic_a_MHz": {"HSE06": 6.77, "DD-PBE0": 6.8, "r²SCAN": 7.29, "PBEsol": 6.14}, "core's_part_of_a_in_HSE06_MHz": -1.05, "axial_b_MHz": {"HSE06": 1.27, "DD-PBE0": 1.26, "r²SCAN": 1.36, "PBEsol": 1.38}, "principal_values_in_HSE06_MHz": [9.3, 5.5, 5.49], "axis_of_b_in_HSE06": "0.98 0.21 0.00", "quadrupole_coupling_eQVzz/h_MHz": {"HSE06": 0.34, "DD-PBE0": 0.35, "r²SCAN": 0.32, "PBEsol": 0.27}, "η_in_HSE06": 0.93}, {"nucleus": "¹¹B", "count": 1, "place_Å": "-3.12 -1.07 0.00", "from_the_nearest_atom_with_the_most_spin_Å": 1.4, "neighbours": "3 N at 1.40 to 1.46 Å", "spin_on_each_atom": {"HSE06": 0.003, "DD-PBE0": 0.003, "r²SCAN": -0.001, "PBEsol": 0.008}, "spin_in_its_sphere_in_HSE06": {"s": -0.002, "p": -0.005}, "isotropic_a_MHz": {"HSE06": -4.38, "DD-PBE0": -4.47, "r²SCAN": -7.32, "PBEsol": -2.13}, "core's_part_of_a_in_HSE06_MHz": 0.65, "axial_b_MHz": {"HSE06": 3.44, "DD-PBE0": 3.46, "r²SCAN": 3.33, "PBEsol": 3.13}, "principal_values_in_HSE06_MHz": [-9.11, -6.53, 2.5], "axis_of_b_in_HSE06": "0.76 -0.65 0.00", "quadrupole_coupling_eQVzz/h_MHz": {"HSE06": 3.52, "DD-PBE0": 3.54, "r²SCAN": 3.55, "PBEsol": 3.23}, "η_in_HSE06": 0.18}], "agreement_between_methods": {"about": "Each is against HSE06. The overlap is 1 − Σ|s − s′|/Σ(|s| + |s′|) over all atoms, and is 1 where their spins are the same. The counts and the mean are over the shells above that have a principal value of 5 MHz or more in HSE06, and the mean is of the changes' sizes, in the principal value whose axis lies nearest to that of HSE06's largest. DD-PBE0 has nearly HSE06's share of exact exchange in this host, so their agreement is little test.", "DD-PBE0": {"overlap_of_the_atoms'_spins": 1.0, "shells_with_the_same_sign_of_a": "7 of 7", "same_strongest_shell": true, "mean_change_in_the_largest_principal_value_percent": 1}, "r²SCAN": {"overlap_of_the_atoms'_spins": 0.97, "shells_with_the_same_sign_of_a": "7 of 7", "same_strongest_shell": true, "mean_change_in_the_largest_principal_value_percent": 17}, "PBEsol": {"overlap_of_the_atoms'_spins": 0.92, "shells_with_the_same_sign_of_a": "7 of 7", "same_strongest_shell": true, "mean_change_in_the_largest_principal_value_percent": 16}}, "host_crystal": {"space_group": "P6_3/mmc", "primitive_cell_Å": ["2.5040 0.0000 0.0000", "-1.2520 2.1685 0.0000", "0.0000 0.0000 6.6610"], "supercell_matrix": [[-2, 3, -1], [-2, 3, 1], [5, 3, -1]], "nearest_image_Å": 12.8}, "run_times": ["a rough start in PBEsol or PBEsol+U, an HSE06 relaxation, and the couplings in HSE06 and then in the three other methods, in VASP (167 atoms): 1,221 s on 16 vCPUs (AMD EPYC)."]}